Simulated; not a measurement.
{"defect": "a dangling bond on Si, backed by two Si and one Ge", "passivant": "P in place of the Si", "place": "0.8 Å into the Si₀.₅Ge₀.₅ from interface 2, strained Si₀.₅Ge₀.₅(001) under SiO₂", "stack": "SiO₂ on strained Si₀.₅Ge₀.₅(001)", "series": ["one dangling bond's passivants (at H110, a dangling bond on Si, backed by two Si and one Ge) in a stack of SiO₂ on strained Si₀.₅Ge₀.₅(001), by the passivant", "P in place of the Si on the dangling bonds in a stack of SiO₂ on strained Si₀.₅Ge₀.₅(001)", "P in place of the X (X is the site's own atom), at the dangling bond that H110 leaves in a stack of SiO₂ on Si(001) (model 3), and in stacks of the same bonding, by the channel's share of Ge"], "model": "The clean cell has 208 atoms and is 10.9 × 10.9 Å in the plane. It repeats 18 Å of Si₀.₅Ge₀.₅ and 12 Å of amorphous SiO₂, with no vacuum. In the plane the Si₀.₅Ge₀.₅ has r²SCAN's lattice constant of Si (a = 5.444 Å). The alloy is ordered, but its atoms that bond to the film's anions are all Si, and so are those that bear H. Its band edges are those of a 16-atom cell, which in r²SCAN lay within 0.06 eV (about 10% of the gap) of the mean of six random 64-atom ones. The film is one small, fully bonded network of about 2.2 g/cm³, which stands in for the glass. The channel's atoms with one, two and three bonds to O number 2, 5 and 2 at interface 1, and 2, 5 and 0 at interface 2. The cell has the bonds of a model of SiO₂ on Si(001). That is one of 48 networks that were annealed by switching bonds under a model of springs, with six H atoms on chosen sorts of site. The learned potential PET-MAD relaxed the lowest, and r²SCAN chose among eight for a low energy, a clean gap, a small field in the channel and a usual density. The cell was aged until 47 anneals and pushes with PET-MAD proposed nothing that r²SCAN put 0.01 eV lower. r²SCAN then relaxed its atoms and its period. A real interface has many local structures, and this is only one. The disorder of so small a cell leaves a built-in field of about 0.5 V/nm in the film, in HSE06, which shifts its levels with depth.", "method": "Plane-wave PAW DFT in our DFT code, with waves that fade out about a cutoff of 510 eV and end at 561, the one k-point (¼, ¼, ¼) and 0.01 eV of Gaussian smearing. The meta-GGA r²SCAN and the screened hybrid HSE06 each relaxed all the atoms, at a fixed lattice. The learned potential PET-MAD, which knows no charge, relaxed 11 starts of the bare defect and 15 with the passivant, and proposed their forms. Rough neutral single points, and then the relaxed states' orbitals, suggested which charges could be stable with the Fermi level between about -1.6 and 2.5 eV on HSE06's scale below. No charge past ±4 was tried, nor past ±2 in a cell that differs from the clean one only by an O atom or an added H. r²SCAN relaxed the likeliest forms, and any that were built by rule, with the charge +1, 0 or −1 when bare and +2, +1, 0, −1 or −2 with the passivant. HSE06 relaxed the lowest of them, and further starts. Each charge's lowest state was then solved again with a free spin and a search for lower electronic states. A charge counts only if it stays at the defect, and its periodic images are removed by this study's own solution of Komsa and Pasquarello's model for layered dielectrics. The single points are only of the charges that HSE06 holds. So small a cell can't show a shallow level. A layer's band edges are calculated apart, in the same functional on a k-mesh, and lined up by the potential at its inner atoms. They are the bulk material's, and lack a thin layer's confinement, though a monolayer's are those of the lone sheet. A crystal's have r²SCAN's shift from spin–orbit coupling, which nothing else has, and a glass's lie in the tails of its bands. No energy has vibrations or temperature.", "known_errors": "Against 10 measured activation energies of H₂'s reaction with dangling bonds and of the H's loss, with zero-point terms, HSE06 was 0.35 eV off on average (16% of their size). That missed our marks, but beat predicting no change between like cases. The others' mean misses were: HISS 0.36 eV (17%), r²SCAN 0.39 eV (18%). At the Si and Ge of a channel, its barriers counted from H₂ in the gas were on average 0.33 eV too low (21%), and its energies to free an H atom 0.48 eV too high (18%). Some of the measured barriers count from H₂ dissolved in the oxide, which could move that first error by 0.1 eV (6%) either way. Those are all in Si, SiGe, SiC or SiO₂, and no other material's, passivant's or step's energy was checked. r²SCAN's anharmonic X–H stretches were on average 2.6% from 12 measured ones, some of them on free surfaces. That failed our check, as it did no better between like cases than predicting no change. Against 10 measured levels of dangling bonds at Si and SiC under SiO₂, HSE06 was 0.58 eV off on average (28% of the gap). That failed our check, as it did no better between like cases than predicting no change. On Si its +1/0 levels were on average 0.31 eV too low (28%), and its 0/−1 levels 0.13 eV too high (12%). On SiC those of a C adatom over a second-layer C, which may not be the measured centre, were 2.01 eV too high (62%). Against 46 measured levels of main-group defects in bulk crystals, placed in the middle of such stacks' channels, HSE06 gave a value for 43, and was 0.13 eV off on average (7% of the gap). That missed our marks, but beat predicting no change between like cases. Against 24 measured levels of transition metals placed likewise, HSE06 was 0.18 eV off on average (13% of the gap). That passed our check. Against 9 measured levels in insulators, which are less surely assigned, HSE06 gave a value for 7, and was 0.54 eV off on average (8% of the insulator's calculated gap), mostly too low. That missed our marks, but beat predicting no change between like cases. Against 36 measured valence offsets at insulators, HSE06 was 0.73 eV off on average (36% of their size), mostly too low. That missed our marks, but beat predicting no change between like cases. HSE06's isotropic hyperfine couplings were a median of 22% from 9 measured ones. That missed our marks, but beat predicting no change between like cases. This stack's HSE06 barrier for electrons from Si₀.₅Ge₀.₅ into amorphous SiO₂, as a mean over its interfaces, is 0.70 eV (23%) under one laboratory's measurement. A 4×4 k-mesh moved r²SCAN's formation energies of seven defects by up to 0.03 eV (about 1%) in a stack on Si that is 12 Å wide, and a Si vacancy's by 0.18 eV (about 5%) in one of 11 Å. The search for forms had one round unless the method says two, and it can miss a lower one, above all in a glass. After one round, a harder search put some charge over 0.1 eV lower in r²SCAN in 18 of 70 random defects, by 0.55 eV on average (19% of those formation energies) and up to 1.3. After two, a third round did so in 8 of 50 others, by 0.47 eV on average (23% of those formation energies) and up to 1.0. A state with fewer than two unpaired electrons had our DFT code's light search for lower electronic states, and its standard one lowered none of 180 such states. In 139 defects, VASP's r²SCAN levels on the same structures differed by 0.02 eV on average (0.8% of the first layer's HSE06 gap). In 73 cases drawn at random, a wider search from another seed found a passivated form over 0.1 eV lower in r²SCAN for 21, by up to 3.44 eV (74% of its binding energy). In 69 cases, VASP's r²SCAN binding energy on the same structures differed by 0.03 eV on average (0.5%).", "notes": ["Bare: At a level outside the gap of Si₀.₅Ge₀.₅, one of the two charges would in time give its carrier to those bands. It stays at the defect here, since this thin cell's gap is wider or its own atoms hold it.", "With the passivant: Other charges were tried only in r²SCAN, which gave none that HSE06 took up. This cell can't show a shallow level."], "conventions": "Edges, levels and orbitals count from each functional's own valence edge of Si₀.₅Ge₀.₅, where that layer comes nearest to the bare defect. A built-in field makes that edge vary with depth, which moves any energy that changes the charge. A binding energy is what it takes to remove the passivant, and a reaction energy is negative where passivation gives energy off. A solid element has its r²SCAN structure, a dense k-mesh, and no spin unless it's Cr, Mn, Fe, Co or Ni. An energy at an edge or at mid-gap has the Fermi level there in Si₀.₅Ge₀.₅, and each defect in its lowest held charge. Atoms keep their numbers in the clean stack, added ones follow those, and z runs across the layers. Each near atom is at its periodic image nearest the defect, so a bond may cross the cell's edge. An IAO charge is an atom's charge in our DFT code's intrinsic atomic orbitals.", "band_edges_eV": {"HSE06": {"Si₀.₅Ge₀.₅": {"valence": 0.0, "conduction": 0.74}, "amorphous SiO₂": {"valence": -4.68, "conduction": 2.8}}, "HISS": {"Si₀.₅Ge₀.₅": {"valence": 0.0, "conduction": 0.98}, "amorphous SiO₂": {"valence": -5.21, "conduction": 3.33}}, "TASK": {"Si₀.₅Ge₀.₅": {"valence": 0.0, "conduction": 0.72}, "amorphous SiO₂": {"valence": -4.43, "conduction": 4.07}}, "r²SCAN": {"Si₀.₅Ge₀.₅": {"valence": 0.0, "conduction": 0.42}, "amorphous SiO₂": {"valence": -4.05, "conduction": 2.32}}, "G₀W₀ from HSE06, in the bulk crystal, on HSE06's scale, with no like correction to the defect's levels": {"known_error": "G₀W₀'s edges aren't shown to be better than the hybrids'. It has no vertex terms or vibrations, its gap of Si is 1.41 eV, or 26% over the 1.12 measured at room temperature, and a start from r²SCAN made seven crystals' gaps 6 to 15% narrower.", "Si₀.₅Ge₀.₅": {"valence": -0.55, "conduction": 0.43}}}, "reaction_energy_at_mid-gap_eV": {"exchanging atoms with black P and Si": {"HSE06": -1.3, "HISS": -1.28, "r²SCAN": -1.25}}, "effect on the gap of Si₀.₅Ge₀.₅": {"bare, it has a deep level in the gap; with the passivant, it is neutral across the gap": ["HSE06", "HISS", "r²SCAN"]}, "lowest_held_charges_as_the_Fermi_level_rises_through_that_gap": {"bare": {"HSE06": ["0", "−1"], "HISS": ["0", "−1"], "TASK": ["0", "−1"], "r²SCAN": ["0", "−1"]}, "passivated": {"HSE06": ["0"], "HISS": ["0"], "r²SCAN": ["0"]}}, "charge_transition_levels_eV": {"bare": {"+1/0": {"HSE06": -0.44, "HISS": -0.41, "TASK": -0.66}, "0/−1": {"HSE06": 0.41, "HISS": 0.72, "TASK": 0.32, "r²SCAN": 0.2}}, "passivated": "No deep level was found."}, "agreement_of_the_functionals": {"all_give_the_reaction_with_the_elements_one_sign": true, "all_give_one_effect_on_the_gap": true}, "bare_at_mid-gap_in_HSE06": [{"charge": "0", "net_spin_moment_mu_B": 1, "atoms": [{"atom": "Si7", "bonds_angstrom": {"Si16": 2.35, "Ge15": 2.381, "Si8": 2.4}, "bond_angles_degrees": [106.2, 108.3, 111.8], "iao_charge": 0.01, "iao_charge_in_the_clean_stack": 0.12}], "largest_move_of_a_host_atom_angstrom": {"within 5 Å": 0.1, "beyond": 0.06}, "hirshfeld_spins": {"Si7": 0.57}, "hyperfine_couplings_MHz": [{"atom": "Si7", "isotope": "Si-29", "isotropic": -310.5, "principal_values": [-448.6, -242.9, -239.9]}, {"atom": "Si23", "isotope": "Si-29", "isotropic": -38.9, "principal_values": [-44.3, -36.7, -35.7]}, {"atom": "Si8", "isotope": "Si-29", "isotropic": -22.0, "principal_values": [-33.9, -17.1, -15.1]}, {"atom": "Ge24", "isotope": "Ge-73", "isotropic": -19.0, "principal_values": [-21.0, -18.4, -17.7]}], "localised_orbitals": [{"eV": 0.74, "spin": "down", "filling": 0.0, "share_on_the_near_atoms": 0.71, "largest_shares": {"Si7": 0.38, "Si8": 0.07}}], "included_correction_for_periodic_images_eV": 0.0}], "passivated_in_HSE06": [{"charge": "0", "net_spin_moment_mu_B": 0, "atoms": [{"atom": "P209", "bonds_angstrom": {"Si16": 2.32, "Si8": 2.337, "Ge15": 2.377}, "bond_angles_degrees": [101.6, 102.9, 106.4], "iao_charge": -0.23}], "new_bonds_angstrom": {"Si8–P209": 2.34, "Ge15–P209": 2.38, "Si16–P209": 2.32}, "largest_move_of_a_host_atom_angstrom": {"within 5 Å": 0.11, "beyond": 0.14}, "included_correction_for_periodic_images_eV": 0.0, "near_atoms_angstrom": {"P209": [0.0, 0.0, 0.0], "Si16": [0.8, -1.71, 1.35], "Si8": [1.57, 1.73, 0.12], "Ge15": [-1.79, 0.9, 1.28], "O185": [1.8, 2.23, -1.45], "O175": [-2.3, -2.07, -0.95], "O186": [-0.41, -2.06, -2.79], "Ge24": [2.23, -0.51, 2.8], "Si23": [-0.6, 2.25, 2.84], "Si128": [-2.0, -1.99, -2.55], "Ge11": [3.51, 0.9, 1.3], "Si14": [0.76, 3.5, 1.45], "Si6": [1.91, -3.47, 0.2], "O146": [2.18, -1.43, -3.02], "Si4": [-3.52, 1.98, -0.02], "O167": [-2.64, -0.61, -3.13], "O156": [2.82, -2.95, -1.04]}}], "charges_tried_and_not_held_with_the_passivant": {"r²SCAN": {"+2": "a hole lay in the stack's own filled states, wholly or in part", "+1": "a hole lay in the stack's own filled states, wholly or in part", "−1": "an electron lay in the stack's own empty states, wholly or in part", "−2": "an electron lay in the stack's own empty states, wholly or in part"}}, "run_times": ["r²SCAN relaxation in our DFT code, 9 runs (207 to 208 atoms): 57 to 221 s each on 16 vCPUs (AMD EPYC).", "search of the defect's forms with the learned potential PET-MAD, 2 runs (207 atoms): 174 to 177 s each on 16 vCPUs (AMD EPYC).", "r²SCAN single point with a search for lower states in our DFT code, 6 runs (207 to 208 atoms): 113 to 323 s each on 16 vCPUs (AMD EPYC).", "r²SCAN rough single points on the proposed forms in our DFT code, 3 runs (207 atoms): 33 to 106 s each on 16 vCPUs (AMD EPYC, Intel Xeon).", "HSE06 relaxation in our DFT code (208 atoms): 292 s on 16 vCPUs (AMD EPYC).", "HSE06 single point with a search for lower states in our DFT code, 3 runs (207 to 208 atoms): 31 to 39 s each on one H200.", "HSE06 relaxation in our DFT code (207 atoms): 25 s on one H200.", "HSE06 relaxation in our DFT code, 3 runs (207 atoms): 15 to 22 s each on one H100.", "HSE06 single point with a search for lower states in our DFT code, 2 runs (207 atoms): 35 to 37 s each on one H100.", "HISS single point with a search for lower states in our DFT code, 4 runs (207 to 208 atoms): 53 to 80 s each on one H100.", "HISS single point with a search for lower states in our DFT code (207 atoms): 49 s on one H200.", "TASK single point with a search for lower states in our DFT code, 4 runs (207 to 208 atoms): 99 to 520 s each on 16 vCPUs (AMD EPYC).", "r²SCAN relaxation in our DFT code, 8 runs (207 atoms): 12 to 19 s each on one H100.", "r²SCAN single point with a search for lower states in our DFT code (207 atoms): 12 s on one H100."]}